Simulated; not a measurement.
{"formula": "Ag2MgSbSe4", "space_group": "I-4", "property": "orbital make-up of the electronic states", "method": {"name": "r²SCAN+rVV10, with Löwdin's projections of the states", "program": "our DFT code", "known_error": "In our tests on 61 crystals, our DFT code and VASP agreed within 0.05 eV on a centre and 1 point on a share nine times in ten, but another choice of orbitals often changes a share by 10 to 60% of itself, and typically moves a centre by 0.1 eV, or by 0.3 for an early metal's d and 0.7 for a metal's p."}, "notes": ["Our DFT code projects the states on free atoms' orbitals, made orthogonal by Löwdin's method, and our own script averages over energy, so counts and shares are approximate.", "A shell's centre is the mean energy of the middle 80% of its filled states, over all its element's atoms, and its marks are the means around their 10% and 90% points. Its count includes its share of the bonds, so a formally empty shell has one too.", "Energies are from the Fermi level, and states are counted down to −12 eV, or −17 for Sb 5s, Sb 5p and Se 4p. A shell may have gaps between its marks, so its centre is a mean and needn't be a level. Weight in a distant band can pull a mark far out, and the centre too.", "Densities of states are of both spins, and are converged to about 5%, except beside narrow peaks and in dips. Those at the Fermi level are averaged over about 0.1 eV, so beside a steep edge they take in its tail.", "The rest of the states lies in shells that aren't named, such as most elements' outer s, or in no orbital, as between the atoms. Most metals' empty p shells aren't projected on, so their neighbours' counts and shares take in part of that weight.", "These states are calculated without spin–orbit coupling, which would split Sb 5p and Se 4p."], "caution": "The crystal's structure or ground state is in some doubt; see the notes after the results.", "structure": {"cell": {"a": 6.13, "c": 11.778}, "sites": [["Ag", "2a", 0, 0, 0], ["Ag", "2c", 0, 0.5, 0.25], ["Mg", "2b", 0, 0, 0.5], ["Sb", "2d", 0, 0.5, 0.75], ["Se", "8g", 0.244, 0.2475, 0.3778]], "relaxed_in": "r²SCAN+rVV10", "starting_structure": "a calculated one from the Alexandria database"}, "values": {"filled_shells": {"Ag 4d": {"electrons_per_atom": 9.8, "centre_eV": -3.85, "lower_mark_eV": -4.9, "upper_mark_eV": -2.0}, "Sb 5s": {"electrons_per_atom": 1.8, "centre_eV": -9.78, "lower_mark_eV": -14.3, "upper_mark_eV": -2.6}, "Sb 5p": {"electrons_per_atom": 2.5, "centre_eV": null, "lower_mark_eV": null, "upper_mark_eV": -2.6}, "Se 4p": {"electrons_per_atom": 4.8, "centre_eV": -3.27, "lower_mark_eV": -5.2, "upper_mark_eV": -1.1}}, "states_at_the_fermi_level_per_eV_per_atom": 0.47, "mean_states_per_eV_per_atom_in_ranges_from_the_fermi_level": {"−1.5 to 0 eV": 0.42, "−0.3 to 0 eV": 0.35, "0 to 0.3 eV": 0.37, "0 to 1.5 eV": 0.095}, "shares_at_the_fermi_level_percent": {"Se 4p": 70, "Sb 5s": 17, "Ag 4d": 7, "Sb 5p": 1, "the rest": 6}, "states_at_the_fermi_level_per_eV_per_atom_of_its_element": {"Ag 4d": 0.13, "Sb 5s": 0.64, "Sb 5p": 0.032, "Se 4p": 0.66}}, "ground_state": {"method": "r²SCAN+rVV10", "program": "our DFT code", "energy_above_hull_meV_per_atom": 123, "magnetic_order": "ferromagnetic", "kind_of_order_is_decided_in_this_method": false}, "notes_on_the_results": {"notes": ["Part of Sb 5p lies far down, among the s bands, which pull its lower mark down to −12.2 eV, and can pull its centre too, which comes out at −5.11 eV, so neither is given as a value.", "Within 1.5 eV of the Fermi level the density of states, per eV and atom and averaged over about 0.1 eV, is highest (0.94) at −1.05 eV. It stays above half of that from −2.73 to −0.88 eV, which reaches beyond those 1.5 eV. Unaveraged, it is under 0.002, as in a gap or a very light band, from about +0.43 to +1.18 eV.", "The remaining notes are on the crystal's structure and ground state.", "The magnetic order is undecided, since no order with opposed spins was tried. DFT often gives a metal weak moments that the real one lacks, so this one's may not be real."]}, "run_times": {"this_property": ["Our DFT code, r²SCAN+rVV10 single point with density of states, 3 runs (8 atoms, 12×12×12 k-mesh for the density of states, spin-polarised): from 3.2 min (7×7×7 k-mesh) to 4.5 min (10×10×10 k-mesh) on 16 vCPUs (Intel Xeon), summing to 11 min."]}}